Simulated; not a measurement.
{"formula": "Zr2Pd2Zn", "space_group": "P4/mbm", "property": "relaxed structure and formation energy", "method": {"name": "r²SCAN", "program": "dft", "known_error": "On alloys and other crystals with few anions or none in our tests, it missed measured formation enthalpies by 0.05 eV per atom and volumes by 1.5% on average. Its competing phases and elements may have used any of our builds. Put on one zero, their energies agreed within 0.13 meV per atom in nine of ten, but about one magnetic run in fifty ended in another state."}, "notes": ["A learned potential took the relaxation's first steps, and DFT finished it. No distortion of lower symmetry was looked for, except any that an order of spins or orbitals brings, so the crystal may be unstable against one.", "The hull is built from a list of measured and predicted phases of these elements, in the same method. Most of those were relaxed by a learned potential and then loosely by DFT, which in a few left the potential's cell as it was.", "In our tests the cohesive energies of 22 transition metals missed by 0.4 eV per atom on average, and a compound carries its elements' errors in proportion.", "The states at the Fermi level are averaged over about 0.1 eV.", "The formation energy is relative to ω-Zr (lower in r²SCAN than its usual form), fcc Pd (ferromagnetic in r²SCAN, unlike the real metal; the moments lower that metal by about 10 meV per Pd atom) and hcp Zn.", "Our list of phases has no other structure of this formula, so none was compared."], "structure": {"cell": {"a": 7.362, "c": 3.397}, "sites": [["Zr", "4g", 0.1739, 0.6739, 0], ["Pd", "4h", 0.37, 0.87, 0.5], ["Zn", "2b", 0, 0, 0.5]], "relaxed_in": "r²SCAN", "before_relaxation": {"source": "a calculated one from the Alexandria database", "space_group": "P4/mbm", "cell": {"a": 7.45, "c": 3.392}, "sites": [["Zr", "4g", 0.1734, 0.6734, 0], ["Pd", "4h", 0.3705, 0.8705, 0.5], ["Zn", "2b", 0, 0, 0.5]]}}, "values": {"formation_energy_eV_per_atom": -0.571, "energy_above_hull_meV_per_atom": 61, "cohesive_energy_eV_per_atom": 4.78, "band_gap_eV": 0.0, "states_at_fermi_level_per_eV_per_atom": 0.73, "unenhanced_sommerfeld_coefficient_mJ_per_K2_per_mol_of_atoms": 1.72, "density_g_per_cm3": 8.31, "volume_Å3_per_atom": 18.41, "magnetic_order": "none", "dimensions_of_bonding": 3, "is_polar": false, "nearest_neighbours_Å": {"Zr–Pd": 2.66, "Pd–Zn": 2.89}, "neighbours": {"Zr": "6 Pd (2 at 2.66 and 4 at 2.83 Å), 4 Zn at 3.21 Å and 2 Zr at 3.40 Å", "Pd": "6 Zr (2 at 2.66 and 4 at 2.83 Å), 1 Pd at 2.71 Å and 2 Zn at 2.89 Å", "Zn": "4 Pd at 2.89 Å and 8 Zr at 3.21 Å"}, "shortest_distances_of_other_pairs_Å": {"Zn–Zn": 3.4}, "lowest_mixture_of_other_formulas": [{"formula": "ZrPdZn", "space_group": "P-62m", "share_of_atoms": 0.6, "formation_energy_eV_per_atom": -0.6, "structure_is_from": "our own calculations"}, {"formula": "ZrPd", "space_group": "Cmcm", "share_of_atoms": 0.4, "formation_energy_eV_per_atom": -0.68, "structure_is_from": "the Materials Project"}], "energy_above_that_mixture_meV_per_atom": 61}, "notes_on_the_results": {"notes": ["No lower state came from starting with parallel or opposed spins."]}, "run_times": {"relaxation_and_ground_state": ["The learned potential PET-MAD, first guess at the structure, which DFT may not use (10 atoms): 17 s on 4 vCPUs (Intel Xeon).", "r²SCAN single point, 13 runs (10 atoms): from 7 s (192 k-points, light settings) to 75 s (192 k-points, spin-polarised, light settings) on 4 vCPUs, summing to 5.2 min.", "r²SCAN single point, 3 runs (20 atoms, 96 k-points, spin-polarised, light settings): 7 to 19 s each on 16 vCPUs, summing to 41 s.", "r²SCAN relaxation (10 atoms, 275 k-points, 6 steps): 10 s on 16 vCPUs (AMD EPYC).", "r²SCAN single point with band energies (10 atoms, 252 k-points, bands at 139 k-points): 20 s on 16 vCPUs (Intel Xeon).", "Together these used 41 vCPU-minutes."]}}